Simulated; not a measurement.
{"fragment": "Pt(CH3)2(CO)2", "formula": "PtC4H6O2", "covered_by": "CH3*, 6 in the cell, or 3.8 a nm²", "face": "PtSi(011)", "about": "Part of a network of reactions for the thermal atomic layer deposition of PtSi on itself. The slab was cut from the crystal at rev-vdW-DF2's lattice (a = 5.657, b = 3.626, c = 5.967 Å), and is 8.2 Å thick, with its lowest 50% of atoms held and Si outermost. In rev-vdW-DF2 it had the lowest surface energy of 37 endings of 9 low-index faces that aren't polar, each in its smallest cell, at chemical potentials midway between those of the film's equilibria with its two neighbouring solids. In rev-vdW-DF2's tests of this slab with Cl, CO and an adatom, a finer k-mesh than the energies' moved an energy of adsorption by up to 0.02 eV (1.4%), and more held layers by 0.11 eV (9.7%), where the percentages are of those energies' mean size.", "method": "Plane-wave PAW DFT in our DFT code. rev-vdW-DF2 made the structures and vibrations, from starts that learned potentials proposed, and r²SCAN+rVV10, optB88-vdW and RPBE are single points on those structures. optB88-vdW is close kin to rev-vdW-DF2, so their agreement shows little. RPBE has no dispersion, so it binds large fragments too weakly, to the slab and to each other. A star marks what is adsorbed. Energies are electronic, with no zero-point energy unless they say so. PET-MAD ran with D3 dispersion. The slab is Pt48Si48, with its lowest 48 atoms held, in a cell of 1.58 nm² by 27.5 Å, with a dipole correction. Its k-mesh is 2×2 shifted for structures and 2×2 shifted for energies, which are extrapolated from a Gaussian smearing of 0.2 eV. Each energy had a search for lower electronic states. rev-vdW-DF2's also tested for a magnet, and the other methods have spin only where it found one. In a bond or a structure the slab's atoms are marked (s) and the layer's (l), and z is from the slab's highest atom under the layer alone. Atoms count as bonded within 1.22 times the sum of their covalent radii plus 0.1 Å, and hollows of different stacking aren't told apart. Wavenumbers are with the slab held still, so by the reduced mass the stretch of a bond to one of its atoms is too low, by up to about half where that atom is much the lighter. The layer is held still too, so the stretch of a heavy atom's bond to one of its light atoms can be several times too low. The layer's copies are spectators, and whatever the equation names is added to them. Every structure has that same count, which stay whole on the slab but are arranged anew, and its energy is taken against the layer alone, as its own search arranged it, which needn't be the lowest way. What is added can squeeze the spectators into the rest of a small cell, which can cost more than on a wide face at this coverage. Only a metal atom that is added, bare or in a complex, may bond to spectators, and not if one of its ligands is their like. Any other bond to one counts as another species, and so as another step. Whether such a layer would form, or last at a process's temperature, isn't tested here.", "the_layer_alone_in_rev-vdW-DF2": {"copies_by_their_bonds": {"C to 1 Si": 6}}, "known_errors": ["Against 9 binding energies of H, O and small molecules on Ru, Rh and Ir, derived from measurements, the mean absolute error was 0.33 eV (29% of the mean size) in rev-vdW-DF2, 0.49 (43%) in r²SCAN+rVV10, 0.33 (29%) in optB88-vdW and 0.29 (25%) in RPBE. In rev-vdW-DF2, all of them were too strong. RPBE's error is mostly that of NH₃ and two alkanes, which it binds too weakly or not at all. In rev-vdW-DF2, 7 differences between them of over 0.2 eV (0.61 on average) were 25% off, and 100% had the right sign. So rev-vdW-DF2 missed our pass mark (0.2 eV and 25%, with differences under 50% off and 85% right in sign). Trends between faces are barely tested. No measured case had a halogen, a precursor or a large ligand, or was on Mo or a compound.", "In all 26 whole reactions that were checked against tabulated enthalpies (of metal halides, carbonyls and RuO₄), all four methods put the way from the gaseous precursor to the film too far uphill, by a mean 1.6 to 1.9 eV a molecule (47% to 57% of the mean size). Their spread doesn't show this error, and how it's shared among the steps is unknown.", "That check is of clean faces. Among spectators only two values were checked, water's binding among O on Ru and CO's barrier to burning among O on Rh (with 0.44 of a layer, against the measured 0.5), and the mean absolute error was 0.18 eV (20% of the mean size) in rev-vdW-DF2, 0.33 (37%) in r²SCAN+rVV10, 0.18 (21%) in optB88-vdW and 0.27 (30%) in RPBE. These are too few for a pass.", "A lower arrangement may exist. A fragment that is no step's reactant has seldom had such a start.", "Of 161 random states and tops on covered faces, a search twice as long from another seed found one lower by over 0.1 eV for 29 (18%), by 1.12 eV at most, and only a higher one for 25. It found one for 1 of the 2 that had none.", "In 14 random cases with no spin in the narrower cells, VASP's r²SCAN+rVV10 gave the saddles' heights over their two ends within 0.008 eV of this program's on average (1.0% of their mean size), and 0.04 eV at worst."], "search": "The learned potential PET-MAD relaxed 56 starts, and then 32 changes to the lowest. The starts brought the free molecule down onto the layer or into a hole in it, or took its poses from the clean face, so a lower form may lie behind a barrier. Another learned potential relaxed the lowest again. DFT relaxed 6 of the proposed structures.", "reaction": "Pt(CH3)2(CO)2(g) → Pt(CH3)2(CO)2*", "its_energy_eV": {"covered": {"rev-vdW-DF2": -1.26, "r²SCAN+rVV10": -1.54, "optB88-vdW": -1.39, "RPBE": 0.13, "range": "1.67 eV, 155% of their mean size (0.28 eV without RPBE)", "signs": "differ, but only by RPBE's"}, "clean": {"rev-vdW-DF2": -1.35, "r²SCAN+rVV10": -1.64, "optB88-vdW": -1.43, "RPBE": -0.2}}, "rise_from_the_clean_face_eV": {"rev-vdW-DF2": 0.09, "r²SCAN+rVV10": 0.1, "optB88-vdW": 0.04, "RPBE": 0.33, "range": "0.29 eV, 207% of their mean size (0.06 eV without RPBE)", "signs": "agree"}, "entrance": "PET-MAD pressed the molecule through the layer onto the slab and lifted it off in several ways, and DFT relaxed only the highest point of the lowest one or two, with the height of its centre held and springs that keep its bonds from stretching far, which can raise it. A point whose layer then moved by over 0.8 Å is passed over, so the easiest way in may be lower. It lay 3.1 Å from the slab, and at -0.24 eV against the free molecule in rev-vdW-DF2. So no clear barrier over the gas was seen, but the potential may hide one further in. The layer moved by up to 0.7 Å in that relaxation, so a point further in may lie higher.", "in_rev-vdW-DF2": {"bonded": "Pt to 1 Si; C to 1 Si", "bonded_on_the_clean_face": "Pt to 1 Si; C to 1 Si", "bonds_to_the_slab_Å": {"Pt1–Si(s)": [2.4], "C10–Si(s)": [2.01]}, "own_bonds_Å": {"Pt1–C2": 2.15, "Pt1–C6": 2.09, "Pt1–C10": 2.17, "C10–O11": 1.2, "Pt1–C12": 1.93, "C12–O13": 1.15}, "bader_charge_e": -1.0, "bader_charges_e": {"Pt1": 0.15, "C2": -0.17, "C6": -0.17, "C10": 0.42, "O11": -1.09, "C12": 1.02, "O13": -1.12}, "work_function_eV": {"the_layer_alone": 4.23, "with_it": 4.51}, "to_the_nearest_spectators_Å": ["H3–H(l) 2.18", "H7–H(l) 2.42", "O13–H(l) 2.62"], "structure_Å": "Pt1 0.00 0.00 2.35; C2 -0.72 -1.43 3.79; H3 -1.77 -1.25 4.02; H4 -0.58 -2.46 3.44; H5 -0.12 -1.29 4.71; C6 -1.88 0.91 2.55; H7 -2.00 1.77 1.88; H8 -2.68 0.19 2.35; H9 -1.96 1.25 3.60; C10 0.64 2.01 1.85; O11 0.97 2.61 2.84; C12 1.65 -1.00 2.40; O13 2.54 -1.71 2.54; Si(s) -0.43 -0.43 0.03; Si(s) 0.70 2.71 -0.03; H(l) -2.73 -2.17 2.28; H(l) -4.16 2.83 2.17; H(l) 4.99 -0.79 2.33"}, "doubts": ["Some of these results are doubtful; see the notes after them."], "notes_on_the_results": {"doubts": ["On PET-MAD 23 of 112 starts of Pt(CH3)2(CO)2* on the clean face broke up, so it may split as it lands. Its state is only the lowest that stayed whole."]}, "run_times": ["a search for a fragment's layers with the learned potential PET-MAD (176 atoms): 6,573 s on 16 vCPUs (AMD EPYC).", "anneals by molecular dynamics, and relaxations with a learned potential, and not DFT (120 atoms): 118 s on one shared H100.", "relaxations with a learned potential, and not DFT, 2 runs (120 to 133 atoms): 1 s each on one shared H100.", "rev-vdW-DF2 relaxation of a slab in our DFT code, 10 runs (120 to 133 atoms): 216 to 1,840 s each on 16 vCPUs (AMD EPYC, Intel Xeon).", "rev-vdW-DF2 single point on a slab in our DFT code, with a search for lower electronic states, 7 runs (120 to 133 atoms): 54 to 1,093 s each on 16 vCPUs (AMD EPYC, Intel Xeon).", "a search for a fragment's poses with the learned potential PET-MAD (109 atoms): 2,418 s on 16 vCPUs (Intel Xeon).", "a search for a fragment's poses among spectators with the learned potential PET-MAD (133 atoms): 1,195 s on 16 vCPUs (Intel Xeon).", "r²SCAN+rVV10 single point on a slab in our DFT code, with a search for lower electronic states, 4 runs (120 to 133 atoms): 208 to 351 s each on 16 vCPUs (AMD EPYC, Intel Xeon).", "optB88-vdW single point on a slab in our DFT code, with a search for lower electronic states, 4 runs (120 to 133 atoms): 71 to 94 s each on 16 vCPUs (AMD EPYC, Intel Xeon).", "RPBE single point on a slab in our DFT code, with a search for lower electronic states, 4 runs (120 to 133 atoms): 29 to 113 s each on 16 vCPUs (AMD EPYC, Intel Xeon).", "rev-vdW-DF2 force constants of an adsorbate by finite differences in our DFT code, 3 runs (133 atoms): 949 to 2,275 s each on 16 vCPUs (Intel Xeon).", "rev-vdW-DF2 relaxation with a molecule's height held in our DFT code, with the learned potential PET-MAD choosing the steps, 2 runs (133 atoms): 412 to 629 s each on 16 vCPUs (AMD EPYC)."]}